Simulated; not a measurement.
{"formula": "VFe2Pd5", "space_group": "Pbam", "property": "relaxed structure and formation energy", "method": {"name": "r²SCAN", "program": "dft", "known_error": "On magnetic metals in our tests, it missed measured formation enthalpies by 0.08 eV per atom and volumes by 2% on average. Its competing phases and elements may have used any of our builds. Put on one zero, their energies agreed within 0.13 meV per atom in nine of ten, but about one magnetic run in fifty ended in another state."}, "notes": ["A learned potential took the relaxation's first steps, and DFT finished it. No distortion of lower symmetry was looked for, except any that an order of spins or orbitals brings, so the crystal may be unstable against one.", "The hull is built from a list of measured and predicted phases of these elements, in the same method. Most of those were relaxed by a learned potential and then loosely by DFT, which in a few left the potential's cell as it was.", "In our tests the cohesive energies of 22 transition metals missed by 0.4 eV per atom on average, and a compound carries its elements' errors in proportion.", "The states at the Fermi level are averaged over about 0.1 eV.", "A label such as Pd1 counts that element's sites, in the structure's order.", "The formation energy is relative to bcc V, ferromagnetic bcc Fe and fcc Pd (ferromagnetic in r²SCAN, unlike the real metal; the moments lower that metal by about 10 meV per Pd atom).", "Our list of phases has no other structure of this formula, so none was compared.", "r²SCAN puts the magnetic metals Cr, Fe and Co too low in energy beside many of their compounds, so one that has been made can seem unstable, most of all where that element is among its competing phases. In our tests, the formation energies of CoSb, Co₂P, Zr₂Co, HfCo₂, FeGe, FeSi and Cr₃Si lay about 0.1 to 0.2 eV per atom above measured ones, but those of Pt's alloys with Cr or Fe (CrPt₃, FePt, FePt₃ and Fe₃Pt) lay about as far below.", "r²SCAN can give a metal moments that are too large, or that the real one lacks, and can choose the wrong order."], "structure": {"cell": {"a": 5.435, "b": 10.874, "c": 3.851}, "sites": [["V", "2a", 0, 0, 0], ["Fe", "4h", 0.2438, 0.3739, 0.5], ["Pd", "2c", 0, 0.5, 0], ["Pd", "4g", 0.0121, 0.7548, 0], ["Pd", "4h", 0.2397, 0.1196, 0.5]], "relaxed_in": "r²SCAN", "before_relaxation": {"source": "a calculated one from the Alexandria database", "space_group": "Pbam", "cell": {"a": 5.467, "b": 10.938, "c": 3.864}, "sites": [["V", "2a", 0, 0, 0], ["Fe", "4h", 0.2465, 0.3755, 0.5], ["Pd", "2c", 0, 0.5, 0], ["Pd", "4g", 0.0129, 0.7554, 0], ["Pd", "4h", 0.2377, 0.1191, 0.5]]}}, "values": {"formation_energy_eV_per_atom": -0.203, "energy_above_hull_meV_per_atom": 21, "cohesive_energy_eV_per_atom": 4.52, "band_gap_eV": 0.0, "states_at_fermi_level_per_eV_per_atom": 0.66, "unenhanced_sommerfeld_coefficient_mJ_per_K2_per_mol_of_atoms": 1.55, "density_g_per_cm3": 10.14, "volume_Å3_per_atom": 14.23, "magnetic_order": "ferrimagnetic", "kind_of_order_is_decided_in_this_method": true, "net_moment_μB_per_formula_unit": 5.01, "dimensions_of_bonding": 3, "is_polar": false, "nearest_neighbours_Å": {"V–Pd": 2.66, "Fe–Pd": 2.67}, "neighbours": {"V": "8 Pd (4 at 2.66, 2 at 2.67 and 2 at 2.72 Å) and 4 Fe at 2.74 Å [cuboctahedron]", "Fe": "10 Pd at 2.67 to 2.77 Å and 2 V at 2.74 Å [cuboctahedron]", "Pd1": "4 Fe at 2.71 Å, 2 V at 2.72 Å and 6 Pd (4 at 2.72 and 2 at 2.77 Å) [cuboctahedron]", "Pd2": "1 V at 2.67 Å, 4 Fe (2 at 2.67 and 2 at 2.76 Å) and 7 Pd (2 at 2.72, 2 at 2.73 and 3 at 2.77 Å) [cuboctahedron]", "Pd3": "2 V at 2.66 Å, 4 Fe at 2.67 to 2.77 Å and 6 Pd (2 at 2.72, 2 at 2.73 and 2 at 2.77 Å) [cuboctahedron]"}, "shortest_distances_of_other_pairs_Å": {"Fe–Fe": 3.81, "V–V": 3.85}, "lowest_mixture_of_other_formulas": [{"formula": "VFe2Pd6", "space_group": "Fmmm", "share_of_atoms": 0.879, "formation_energy_eV_per_atom": -0.229, "structure_is_from": "Alexandria"}, {"formula": "VFe7", "space_group": "I4/mmm", "share_of_atoms": 0.062, "formation_energy_eV_per_atom": -0.08, "structure_is_from": "our own calculations"}, {"formula": "VPd2", "space_group": "Immm", "share_of_atoms": 0.059, "formation_energy_eV_per_atom": -0.314, "structure_is_from": "the Materials Project"}], "energy_above_that_mixture_meV_per_atom": 21}, "run_times": {"relaxation_and_ground_state": ["The learned potential PET-OMat, first guess at the structure, which DFT may not use (16 atoms): 8 s on 4 vCPUs (AMD EPYC).", "r²SCAN single point, with its SCF unconverged (16 atoms, 48 k-points, spin-polarised): 6.5 min on 4 vCPUs (Intel Xeon).", "r²SCAN single point (16 atoms, 48 k-points, spin-polarised): 83 s on 16 vCPUs (AMD EPYC).", "r²SCAN relaxation, 2 runs (spin-polarised): 26 s (16 atoms, 180 k-points, 5 steps) and 92 s (32 atoms, 96 k-points, 7 steps) on 16 vCPUs (Intel Xeon).", "r²SCAN single point (16 atoms, 210 k-points, light settings): 40 s on 4 vCPUs (Intel Xeon).", "r²SCAN single point, 30 runs (spin-polarised): from 10 s (16 atoms, 216 k-points, light settings) to 3.4 min (32 atoms, 108 k-points, light settings) on 16 vCPUs, summing to 31 min.", "r²SCAN single point with band energies (16 atoms, 420 k-points, bands at 195 k-points, spin-polarised): 74 s on 16 vCPUs (Intel Xeon).", "Together these used 9.9 vCPU-hours."]}}